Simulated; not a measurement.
{"formula": "Cu2O", "space_group": "Cmcm", "property": "core-level shift in X-ray photoemission", "of": {"line": "Cu 2p", "reference": "copper, in space group 225"}, "method": {"name": "r²SCAN without spin–orbit coupling, with a core electron taken out of one atom in a supercell of 48 atoms, and the valence electrons relaxed (ΔSCF). Our own script subtracts the reference crystal's result", "program": "VASP 6.6.1, with our DFT code and pydefect 0.10.1 for a charged supercell's images", "known_error": "In our tests on 16 lines of oxides with a gap, 11 shifts were 0.4 to 1.5 eV above the measured ones, by 1.1 on average, and the others, which were Ti's and those of the narrow-gap Bi₂O₂Se, were up to 0.8 below them."}, "notes": ["The hole leaves the supercell charged. The screening part includes a correction of +0.31 eV for its periodic images, with the electrons' permittivity of 7.7 to 7.9 that our DFT code gives in r²SCAN.", "Counted from the valence band's top, as the known error's measurements of such crystals are too, a shift tells as much of that top as of the atom's charge. Counted from the Fermi level, as most spectra are, the line would lie higher by up to that top's real distance from the conduction band. The top is r²SCAN's, whose error differs between kinds of state, so a small shift between two crystals with unlike tops may be the functional's.", "The sites of Cu are numbered as the structure lists them, and a value without a site is the mean over its atoms.", "A positive shift is a higher binding energy than the reference's. The initial-state part is from the level's depth in the ground state, and the screening part is positive where the hole is screened less well than in the reference. Satellites, vibrations and surfaces are left out.", "The level's depth is from the crystal's own cell, and the screening part from two runs of the supercell with the same settings, with the hole and without. There the hole's atom is a species of its own, and the others may have softer PAW files.", "The reference was calculated at its measured structure.", "The remaining notes are on the crystal's structure and ground state.", "r²SCAN binds monovalent Cu in oxides too weakly against divalent Cu and the metal, by about 0.1 eV for each Cu atom in our test against measurement. So it makes Cu₂O unstable against CuO and Cu, though the real one is stable.", "r²SCAN puts Cu's and Ag's filled d levels too high, so such a compound's gap is typically 0.8 to 1.5 eV too narrow, and can close."], "caution": "The crystal's structure or ground state is in some doubt; see the notes after the results.", "values": {"binding_energy_from_the_valence_band_top_eV": 932.73, "binding_energy_shift_eV": 0.03, "initial_state_part_eV": -0.75, "screening_part_eV": 0.78, "binding_energy_from_the_valence_band_top_by_site_eV": {"Cu1": 932.85, "Cu2": 932.62}, "binding_energy_shift_by_site_eV": {"Cu1": 0.15, "Cu2": -0.08}, "initial_state_part_by_site_eV": {"Cu1": -0.56, "Cu2": -0.94}, "screening_part_by_site_eV": {"Cu1": 0.71, "Cu2": 0.86}, "counted_from": "the valence band's top", "reference_counted_from": "the Fermi level"}, "structure": {"cell": {"a": 3.692, "b": 7.215, "c": 5.888}, "sites": [["Cu", "4a", 0, 0, 0], ["Cu", "4c", 0, 0.311, 0.25], ["O", "4c", 0, 0.8437, 0.25]], "relaxed_in": "r²SCAN", "starting_structure": "a calculated one from the Open Quantum Materials Database"}, "ground_state": {"method": "r²SCAN", "program": "our DFT code", "energy_above_hull_meV_per_atom": 120, "magnetic_order": "none"}, "notes_on_the_results": {"notes": ["The remaining notes are on the crystal's structure and ground state.", "Another structure of this formula, a measured one (COD 9007497) in space group Pn-3m, lies 93 meV per atom below the crystal."]}, "run_times": {"this_property": ["Our DFT code, r²SCAN DFPT permittivity and Born charges with their ground state (6 atoms, 400 k-points, further k-points of its own for the field's response): 16 s on 16 vCPUs (AMD EPYC).", "pydefect, image-charge correction: 2 s on 4 vCPUs (AMD EPYC).", "Its runs, timed or not, include those on its reference."]}}